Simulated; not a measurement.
{"formula": "Sr2NiNbO6", "space_group": "I4/m", "property": "Bader charges", "method": {"name": "r²SCAN+U (U = 2.4 eV on Ni), with Bader's analysis of the density", "program": "our DFT code", "known_error": "In our tests on over 100 crystals, our DFT code's and VASP's mean charges of an element differed by 0.01 e in the median, and by about 0.3 e at most, in perchlorates, where our DFT code's match a calculation with all the electrons."}, "notes": ["Sites are numbered by element in the order of the structure's list, and are given only where an element's atoms differ by 0.05 e or more.", "A Bader charge is not an oxidation state: in a salt it's usually smaller, and in an alloy it also counts how the atoms share the space.", "Our own script averages the atoms' charges, and gives any maximum of the density on a bond between two like atoms of a non-metal or metalloid to those atoms.", "Electrons between the atoms, as in an electride, count as an atom's unless the density has a maximum there.", "The remaining notes are on the crystal's structure and ground state.", "r²SCAN+U can choose the wrong magnetic order, or give one to a crystal that really has none."], "caution": "The crystal's structure or ground state is in some doubt; see the notes after the results.", "values": {"mean_charges_e": {"Sr": 1.63, "Ni": 1.5, "Nb": 2.79, "O": -1.26}, "charges_of_unlike_sites_e": {"O1": -1.31, "O2": -1.24}, "mean_basin_volumes_Å3": {"Sr": 15.5, "Ni": 7.4, "Nb": 8.7, "O": 12.3}}, "structure": {"cell": {"a": 5.453, "c": 8.112}, "sites": [["Sr", "4d", 0, 0.5, 0.25], ["Ni", "2a", 0, 0, 0], ["Nb", "2b", 0, 0, 0.5], ["O", "4e", 0, 0, 0.2571], ["O", "8h", 0.2145, 0.2768, 0]], "relaxed_in": "r²SCAN+U (U = 2.4 eV on Ni)", "starting_structure": "a calculated one, made by putting other elements into a structure from the Materials Project or the Crystallography Open Database and relaxing it with the learned potential PET-OMat"}, "ground_state": {"method": "r²SCAN+U", "program": "our DFT code", "energy_above_hull_meV_per_atom": 8, "magnetic_order": "ferromagnetic", "kind_of_order_is_decided_in_this_method": false}, "notes_on_the_results": {"notes": ["The remaining notes are on the crystal's structure and ground state.", "The magnetic order is undecided, since the lowest states are too close to rank with confidence.", "The Ni ions lie on a symmetry axis and, by a rough count from the net moment, may have their d level partly filled, and no run started from a Jahn–Teller distortion that alternates from ion to ion. So r²SCAN+U could have missed a gap that needs such a distortion, or an order of the orbitals or charges.", "The crystal comes out as a metal with its U, which suits insulators: a U favours moments, and an order of charges or orbitals that would open a gap can be missed."]}, "run_times": {"this_property": ["Our DFT code, r²SCAN+U single point with Bader charges (10 atoms, 1,024 k-points, spin-polarised): 35 s on 16 vCPUs (AMD EPYC)."]}}